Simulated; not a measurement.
{"formula": "BaAuInSn2", "space_group": "I4mm", "property": "Mössbauer parameters", "of": {"nucleus": "197Au"}, "method": {"name": "r²SCAN", "program": "dft", "known_error": "Those of linear gold(I) were 11 to 38% too small, and those of square-planar gold(III) up to 1.9 mm/s off, most of all where the measured one is near zero."}, "notes": ["Spin–orbit coupling is left out, which can move the gradients at and beside Au, In and Sn. In our tests it moved some heavy elements' by next to nothing, and Bi's in Bi₂Se₃ by over half.", "The line was fitted to shifts from −1.47 to +2.45 mm/s, so one outside that range may be further off."], "caution": "The crystal's structure or ground state is in some doubt; see the notes after the results.", "values": {"sites": {"Au": {"isomer_shift_mm_per_s": null, "quadrupole_splitting_mm_per_s": -0.66, "Vzz_1e21_V_per_m2": -6.2, "asymmetry": 0, "Vzz_axis": "along c (towards a neighbouring In)"}}}, "structure": {"cell": {"a": 4.958, "c": 11.533}, "sites": [["Ba", "2a", 0, 0, 0], ["Au", "2a", 0, 0, 0.3697], ["In", "2a", 0, 0, 0.6045], ["Sn", "4b", 0, 0.5, 0.2542]], "relaxed_in": "r²SCAN", "starting_structure": "a calculated one from the Open Quantum Materials Database"}, "ground_state": {"method": "r²SCAN", "program": "dft", "energy_above_hull_meV_per_atom": 9, "magnetic_order": "none"}, "notes_on_the_results": {"notes": ["The parameters are for atoms at rest. Velocities are for the γ ray of 77.3 keV. The splitting has the sign of eQVzz, for the ground level's tabulated quadrupole moment Q of +547 mb (Stone, IAEA, INDC(NDS)-0833, 2021).", "At Au the isomer shift comes out as +2.77 mm/s.", "At Au, a coarser mesh of k-points changes the quadrupole splitting by 0.07 mm/s.", "By Löwdin's projections in the DFT code, Au's d orbitals hold 9.62 electrons, and dxy + dx²−y² − (dxz + dyz)/2 − dz² is −0.02, with z along the axis of Vzz. These counts move charge from anions to cations, so they compare only between sites with like neighbours, and to about 0.03 electron. A positive imbalance makes Vzz more positive, but uneven p orbitals, which aren't counted, often outweigh it.", "The isomer shift is against a source in Pt, from the density at the nucleus by a straight line that is fitted to the measured shifts of 12 sites. It misses those by nearly a fifth of their range, so the shift isn't given as a value.", "The remaining notes are on the crystal's structure and ground state.", "Another structure of this formula, one from Alexandria in space group Imm2, lies 6 meV per atom below the crystal."]}, "run_times": {"this_property": ["r²SCAN single point with electric field gradients (5 atoms, 3,087 k-points): 37 s on 4 vCPUs (Intel Xeon).", "r²SCAN single point with electric field gradients on a coarser k-mesh as a check (5 atoms, 1,600 k-points): 29 s on 4 vCPUs (Intel Xeon).", "r²SCAN single point (5 atoms, 600 k-points): 23 s on 4 vCPUs (AMD EPYC).", "Together these used 5.9 vCPU-minutes."]}}